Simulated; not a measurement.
{"formula": "Cs7Np3O6Cl12", "space_group": "I-43d", "property": "a calculation that gave no result", "of": {"calculation": "a slab", "settings": {"faces": 3, "most_electrons": 2100, "hybrid_electrons": 1200, "states": true, "thickness": 12, "hybrid": false}, "face": "(1 0 0)", "cut": "1 of 2"}, "method": {"name": "a slab, for the crystal as relaxed in r²SCAN+rVV10", "program": "dft"}, "notes": ["The remaining notes are on the crystal's structure and ground state.", "A partly filled 5f shell has several states in r²SCAN, and a calculation can end in one that is up to 0.1 eV per atom above the lowest, with another gap and another ranking of the magnetic orders.", "The ground state's moments on neptunium are the spins alone, without the orbital moments that spin–orbit coupling brings. The real moments on neptunium, and their order, may be quite different, or they may vanish.", "r²SCAN+rVV10 can give a metal moments that are too large, or that the real one lacks, and can choose the wrong order."], "caution": "The crystal's structure or ground state is in some doubt; see the notes after the results.", "structure": {"cell": {"a": 14.884}, "sites": [["Cs", "12a", 0.375, 0, 0.25], ["Cs", "16c", 0.1001, 0.1001, 0.1001], ["Np", "12b", 0.875, 0, 0.25], ["O", "24d", 0.7556, 0, 0.25], ["Cl", "48e", 0.0602, 0.4202, 0.8709]], "relaxed_in": "r²SCAN+rVV10", "starting_structure": "a calculated one from the Materials Project"}, "ground_state": {"method": "r²SCAN+rVV10", "program": "dft", "energy_above_hull_meV_per_atom": 0, "magnetic_order": "ferromagnetic", "kind_of_order_is_decided_in_this_method": false}, "notes_on_the_results": {"notes": ["The slab of (1 0 0) gave no values. A run needed more time or memory than it was given.", "The remaining notes are on the crystal's structure and ground state.", "The magnetic order is undecided, since the lowest states are too close to rank with confidence.", "A distortion to a lower symmetry shifts atoms by up to 0.05 Å, which is averaged out in the structure that is given.", "The ground state's Fermi level lies less than 0.1 eV above a gap of about 0.6 eV, with 2 electrons between them for every 56 atoms, and about 0.1 eV below a gap of about 0.3 eV, with 6 holes between them for every 56 atoms. r²SCAN puts the filled 5f levels of neptunium too high and the empty ones too low, which can close a gap, and then makes its magnetic order unreliable. Such salts are usually insulators, so the real crystal may well have a gap."]}, "run_times": {"this_calculation": ["The learned potential PET-OMat, first guess at the structure, which DFT may not use (56 atoms): 10 s on 4 vCPUs (AMD EPYC).", "The learned potential PET-OMat, screening and relaxations of candidate slabs, 6 runs: from 11 s (at most 96 atoms) to 14 min (at most 171 atoms, 6 faces) on 16 vCPUs, summing to 29 min.", "r²SCAN+rVV10 relaxation in a fixed cell (56 atoms, 9 k-points, spin-polarised, cell with vacuum, 12 steps): 2.2 h on 16 vCPUs (AMD EPYC).", "r²SCAN+rVV10 single point, with its SCF unconverged (56 atoms, 25 k-points, spin-polarised, cell with vacuum): 77 min on 32 vCPUs (Intel Xeon).", "r²SCAN+rVV10 single point, 2 runs (56 atoms, spin-polarised): 2.4 h (175 k-points) and 2.6 h (25 k-points, cell with vacuum) on 32 vCPUs.", "r²SCAN+rVV10 relaxation in a fixed cell, with its SCF unconverged, 5 runs (112 atoms, spin-polarised, cell with vacuum): from 43 min to 3.2 h (both of those: 9 k-points) on 32 vCPUs, summing to 10 h.", "r²SCAN+rVV10 relaxation in a fixed cell, out of memory, 5 runs (112 atoms, spin-polarised, cell with vacuum): from 5 s (6 k-points) to 29 s (9 k-points) on 32 vCPUs (Intel Xeon), summing to 53 s.", "r²SCAN+rVV10 relaxation in a fixed cell, unfinished, 2 runs (112 atoms, 6 k-points, spin-polarised, cell with vacuum): 8.9 to 9.2 h each on 32 vCPUs (Intel Xeon).", "Together these used 1154 vCPU-hours."]}}